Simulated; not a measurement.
{"series": "The ions of Ru(EtCp)Me(CO)ₙ, in the gas", "what_changes": "the number of CO ligands, n", "about": "These values are gathered from the members' own records, and the series may have further members that aren't given here. A pair of members is compared in the methods that have both. The methods disagree on it if two put it in opposite orders, each by more than any stated margin, and it's otherwise too close to tell if one is within that margin. Signs are counted likewise. A percentage is null where the mean size is within the margin. Agreement between methods doesn't show that they're right.", "quantities": [{"quantity": "the vertical ionisation energy, in eV", "methods_and_checks": ["Single points in PySCF, in a triple-zeta basis with diffuse functions (quadruple zeta for CCSD(T)), on ωB97X-D3(BJ) structures, with a shared spin–orbit shift and, unless the value is vertical, zero-point energy. A member may never have been made. The check that follows covers only the members that are marked as within it. On 24 measured vertical ionisation energies of transition metals' compounds (d⁰ and d¹⁰ halides and oxides, metallocenes and two carbonyls), ωB97M-V is off by a mean of 0.22 eV (2.3%), which passes the limit of 5% that was set beforehand, as do its trends."], "members": [{"member": "Ru(EtCp)Me", "ωB97M-V": 7.06, "PBE0-D3(BJ)": 6.96, "r²SCAN-D4": 6.91, "B2GP-PLYP-D3(BJ)": 7.11}, {"member": "Ru(EtCp)Me(CO)", "ωB97M-V": 7.49, "PBE0-D3(BJ)": 7.41, "r²SCAN-D4": 7.41, "B2GP-PLYP-D3(BJ)": 7.58}, {"member": "Ru(EtCp)Me(CO)2", "note": "In B2GP-PLYP-D3(BJ), Ru(EtCp)Me(CO)2⁺ at the neutral's structure slid away from the electronic state that it started in.", "ωB97M-V": 8.09, "PBE0-D3(BJ)": 8.03, "r²SCAN-D4": 7.96, "B2GP-PLYP-D3(BJ)": 8.29}], "agreement": {"margin": 0.05, "all methods": {"on_each_member's_sign": {"agree": 3, "disagree": 0}, "on_each_pair's_order": {"agree": 3, "disagree": 0}}, "PBE0-D3(BJ) against ωB97M-V": {"on_each_member's_sign": {"agree": 3, "disagree": 0}, "on_each_pair's_order": {"agree": 3, "disagree": 0}, "mean_difference": -0.08, "mean_absolute_difference_as_percent_of_the_mean_size": 1.1, "mean_absolute_difference_in_changes_between_members_as_percent_of_their_mean_size": 3.9}, "r²SCAN-D4 against ωB97M-V": {"on_each_member's_sign": {"agree": 3, "disagree": 0}, "on_each_pair's_order": {"agree": 3, "disagree": 0}, "mean_difference": -0.12, "mean_absolute_difference_as_percent_of_the_mean_size": 1.6, "mean_absolute_difference_in_changes_between_members_as_percent_of_their_mean_size": 6.8}, "B2GP-PLYP-D3(BJ) against ωB97M-V": {"on_each_member's_sign": {"agree": 3, "disagree": 0}, "on_each_pair's_order": {"agree": 3, "disagree": 0}, "mean_difference": 0.113, "mean_absolute_difference_as_percent_of_the_mean_size": 1.5, "mean_absolute_difference_in_changes_between_members_as_percent_of_their_mean_size": 14.6}}}, {"quantity": "the adiabatic ionisation energy, in eV", "methods_and_checks": ["Single points in PySCF, in a triple-zeta basis with diffuse functions (quadruple zeta for CCSD(T)), on ωB97X-D3(BJ) structures, with a shared spin–orbit shift and, unless the value is vertical, zero-point energy. A member may never have been made. Each ion has the lowest form that any start reached. Other isomers weren't searched for, and may lie lower. The check that follows covers only the members that are marked as within it. On 23 measured adiabatic ionisation energies of transition metals' compounds (small oxides, carbonyls, Cp compounds and three monofluorides), ωB97M-V is off by a mean of 0.22 eV (2.9%), which passes the limit of 5% that was set beforehand, as do its trends."], "members": [{"member": "Ru(EtCp)Me", "ωB97M-V": 6.75, "PBE0-D3(BJ)": 6.66, "r²SCAN-D4": 6.57, "B2GP-PLYP-D3(BJ)": 6.79}, {"member": "Ru(EtCp)Me(CO)", "ωB97M-V": 7.06, "PBE0-D3(BJ)": 7.02, "r²SCAN-D4": 7.02, "B2GP-PLYP-D3(BJ)": 7.14}, {"member": "Ru(EtCp)Me(CO)2", "ωB97M-V": 7.56, "PBE0-D3(BJ)": 7.6, "r²SCAN-D4": 7.63, "B2GP-PLYP-D3(BJ)": 7.76}], "agreement": {"margin": 0.05, "all methods": {"on_each_member's_sign": {"agree": 3, "disagree": 0}, "on_each_pair's_order": {"agree": 3, "disagree": 0}}, "PBE0-D3(BJ) against ωB97M-V": {"on_each_member's_sign": {"agree": 3, "disagree": 0}, "on_each_pair's_order": {"agree": 3, "disagree": 0}, "mean_difference": -0.03, "mean_absolute_difference_as_percent_of_the_mean_size": 0.8, "mean_absolute_difference_in_changes_between_members_as_percent_of_their_mean_size": 16.0}, "r²SCAN-D4 against ωB97M-V": {"on_each_member's_sign": {"agree": 3, "disagree": 0}, "on_each_pair's_order": {"agree": 3, "disagree": 0}, "mean_difference": -0.05, "mean_absolute_difference_as_percent_of_the_mean_size": 1.4, "mean_absolute_difference_in_changes_between_members_as_percent_of_their_mean_size": 30.9}, "B2GP-PLYP-D3(BJ) against ωB97M-V": {"on_each_member's_sign": {"agree": 3, "disagree": 0}, "on_each_pair's_order": {"agree": 3, "disagree": 0}, "mean_difference": 0.107, "mean_absolute_difference_as_percent_of_the_mean_size": 1.5, "mean_absolute_difference_in_changes_between_members_as_percent_of_their_mean_size": 19.8}}}, {"quantity": "the adiabatic electron affinity, in eV", "methods_and_checks": ["Single points in PySCF, in a triple-zeta basis with diffuse functions (quadruple zeta for CCSD(T)), on ωB97X-D3(BJ) structures, with a shared spin–orbit shift and, unless the value is vertical, zero-point energy. A member may never have been made. Each ion has the lowest form that any start reached. Other isomers weren't searched for, and may lie lower. The check that follows covers only the members that are marked as within it. On 36 measured adiabatic electron affinities of transition metals' compounds (mostly oxides and carbonyls, with only two halides), ωB97M-V is off by a mean of 0.20 eV (9.8%), which passes the limit of 12% that was set beforehand, as do its trends."], "members": [{"member": "Ru(EtCp)Me", "note": "The quartet of Ru(EtCp)Me⁻ lies too close to its doublet to be sure of its spin. "}, {"member": "Ru(EtCp)Me(CO)", "ωB97M-V": 1.27, "PBE0-D3(BJ)": 1.29, "r²SCAN-D4": 1.37, "B2GP-PLYP-D3(BJ)": 1.34}, {"member": "Ru(EtCp)Me(CO)2", "ωB97M-V": 0.05, "PBE0-D3(BJ)": 0.16, "r²SCAN-D4": 0.33, "B2GP-PLYP-D3(BJ)": 0.08}]}, {"quantity": "the peak of the total cross section for ionisation by electrons, in Å²", "methods_and_checks": ["The binary-encounter-Bethe (BEB) model, on PySCF's Hartree–Fock orbitals with its threshold moved to DFT's ionisation energy, or on G₀W₀'s levels from ωB97X-D3(BJ). Both have core potentials beyond Ne. On 1 measured peak cross section of a transition metal's compound, BEB on Hartree–Fock's levels is off by 0.30 Å² (2.0%), but that is too few to judge."], "members": [{"member": "Ru(EtCp)Me", "BEB on Hartree–Fock's levels": 25.1, "BEB on G₀W₀'s levels": 29.6}, {"member": "Ru(EtCp)Me(CO)", "BEB on Hartree–Fock's levels": 26.8, "BEB on G₀W₀'s levels": 31.3}, {"member": "Ru(EtCp)Me(CO)2", "BEB on Hartree–Fock's levels": 28.4, "BEB on G₀W₀'s levels": 33.2}], "agreement": {"BEB on G₀W₀'s levels against BEB on Hartree–Fock's levels": {"on_each_member's_sign": {"agree": 3, "disagree": 0}, "on_each_pair's_order": {"agree": 3, "disagree": 0}, "mean_difference": 4.6, "mean_absolute_difference_as_percent_of_the_mean_size": 17.2, "mean_absolute_difference_in_changes_between_members_as_percent_of_their_mean_size": 9.1}}}, {"quantity": "the mean static electronic polarisability, in Å³", "methods_and_checks": ["ωB97M-V without its VV10 term, in PySCF, with all electrons in x2c-TZVPPall and diffuse functions. The polarisability is the electronic part alone, from the dipole in small static fields. The check that follows covers only the members that are marked as within it. On 16 measured polarisabilities (of hydrides, halides, three metallocenes and OsO4), ωB97M-V is off by a mean of 0.31 Å³ (3.6%), which passes the limit of 6% that was set beforehand, as do its trends."], "members": [{"member": "Ru(EtCp)Me", "ωB97M-V": 18.5}, {"member": "Ru(EtCp)Me(CO)", "ωB97M-V": 20.8}, {"member": "Ru(EtCp)Me(CO)2", "ωB97M-V": 22.6}]}]}